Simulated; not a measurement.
{"formula": "Y12Fe6Ge", "space_group": "Im-3", "property": "orbital make-up of the electronic states", "method": {"name": "r²SCAN, with Löwdin's projections of the states", "program": "our DFT code", "known_error": "In our tests on 61 crystals, our DFT code and VASP agreed within 0.05 eV on a centre and 1 point on a share nine times in ten, but another choice of orbitals often changes a share by 10 to 60% of itself, and typically moves a centre by 0.1 eV, or by 0.3 for an early metal's d and 0.7 for a metal's p."}, "notes": ["Our DFT code projects the states on free atoms' orbitals, made orthogonal by Löwdin's method, and our own script averages over energy, so counts and shares are approximate.", "A shell's centre is the mean energy of the middle 80% of its filled states, over all its element's atoms, and its marks are the means around their 10% and 90% points. Its count includes its share of the bonds, so a formally empty shell has one too.", "Energies are from the Fermi level, and states are counted down to −12 eV, or −17 for Y 4d, Ge 4s and Ge 4p. A shell may have gaps between its marks, so its centre is a mean and needn't be a level. Weight in a distant band can pull a mark far out, and the centre too.", "Densities of states are of both spins, and are converged to about 5%, except beside narrow peaks and in dips. Those at the Fermi level are averaged over about 0.1 eV, so beside a steep edge they take in its tail.", "The rest of the states lies in shells that aren't named, such as most elements' outer s, or in no orbital, as between the atoms. Most metals' empty p shells aren't projected on, so their neighbours' counts and shares take in part of that weight.", "The d shell of Y is wide enough to take in part of the neighbours' states, so its weight in the filled states and at the Fermi level can be too high.", "The remaining notes are on the crystal's structure and ground state.", "r²SCAN puts the magnetic metals Cr, Fe and Co too low in energy beside many of their compounds, so one that has been made can seem unstable, most of all where that element is among its competing phases.", "r²SCAN can give a metal moments that are too large, or that the real one lacks, and can choose the wrong order."], "values": {"filled_shells": {"Y 4d": {"electrons_per_atom": 2.1, "centre_eV": -1.5, "lower_mark_eV": -3.2, "upper_mark_eV": -0.3}, "Fe 3d": {"electrons_per_atom": 6.8, "centre_eV": -2.24, "lower_mark_eV": -3.6, "upper_mark_eV": -0.8}, "Ge 4s": {"electrons_per_atom": 1.5, "centre_eV": -8.28, "lower_mark_eV": -8.3, "upper_mark_eV": -7.1}, "Ge 4p": {"electrons_per_atom": 3.3, "centre_eV": -2.11, "lower_mark_eV": -3.3, "upper_mark_eV": -1.0}}, "states_at_the_fermi_level_per_eV_per_atom": 0.88, "mean_states_per_eV_per_atom_in_ranges_from_the_fermi_level": {"−1.5 to 0 eV": 1.02, "−0.3 to 0 eV": 0.71, "0 to 0.3 eV": 0.91, "0 to 1.5 eV": 1.12}, "shares_at_the_fermi_level_percent": {"Y 4d": 59, "Fe 3d": 23, "Ge 4p": 2, "the rest": 16}, "states_at_the_fermi_level_per_eV_per_atom_of_its_element": {"Y 4d": 0.83, "Fe 3d": 0.64, "Ge 4s": 0.016, "Ge 4p": 0.3}}, "structure": {"cell": {"a": 9.772}, "sites": [["Y", "24g", 0, 0.1933, 0.2949], ["Fe", "12e", 0.1115, 0, 0.5], ["Ge", "2a", 0, 0, 0]], "relaxed_in": "r²SCAN", "starting_structure": "a guess, made by putting other elements into a known structure and scaling its cell"}, "ground_state": {"method": "r²SCAN", "program": "our DFT code", "energy_above_hull_meV_per_atom": 125, "magnetic_order": "ferromagnetic"}, "notes_on_the_results": {"notes": ["Within 1.5 eV of the Fermi level the density of states, per eV and atom and averaged over about 0.1 eV, is highest (1.60) at −0.90 eV. It stays above half of that from −2.88 to −0.53 eV, which reaches beyond those 1.5 eV. Within 1.5 eV of the Fermi level it is lowest (0.42) at +0.50 eV."]}, "run_times": {"this_property": ["Our DFT code, r²SCAN single point with density of states (19 atoms, 5×5×5 k-mesh, 10×10×10 k-mesh for the density of states, spin-polarised): 1.9 min on 16 vCPUs (Intel Xeon)."]}}